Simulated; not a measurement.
{"formula": "TiVIn2", "space_group": "P4/mmm", "property": "optical response and colour of a metal", "method": {"name": "r²SCAN", "program": "dft", "known_error": "In our tests on 21 metals, its reflectance near 633 nm missed the measured one by 4 percentage points in the median, but by 19 to 28 in copper, TiN and AuAl₂, and in an earlier test by 38 in VN."}, "notes": ["The spectrum is that of independent particles, without local fields or spin–orbit coupling. The free electrons' damping isn't calculated, but taken as 0.1 eV. The transitions between bands are smeared by 0.1 eV, and their lifetimes, which would smooth peaks and dips, are left out.", "A reflectance is a flat surface's at normal incidence, and the colour is that of its mirror reflection in daylight. They and ε are means over polarisations. The film is free-standing and has that mean ε, and the sunlight is AM1.5G. The sphere is far smaller than the wavelength, and a value for a range is a mean over photon energy.", "These are the figures of the magnetic order that is given, and can change much with that order. The plasma energy and colour can be far off if the moments are false.", "The lowest plasmon is taken as the first energy at which ε₁ rises through zero with an ε₂ under 2, or under 5 if that zero is sharp. The strongest peak of energy loss can lie far higher. Over 8 eV ε₁ often grazes zero, so the plasmon can be many eV wide, and another zero could have counted. Its energy hasn't been tested against measurement.", "The remaining notes are on the crystal's structure and ground state.", "r²SCAN can give a metal moments that are too large, or that the real one lacks, and can choose the wrong order."], "structure": {"cell": {"a": 2.981, "c": 8.472}, "sites": [["Ti", "1a", 0, 0, 0], ["V", "1b", 0, 0, 0.5], ["In", "2h", 0.5, 0.5, 0.254]], "relaxed_in": "r²SCAN", "starting_structure": "a guess, made by putting other elements into a known structure and scaling its cell"}, "values": {"unscreened_plasma_energy_of_free_electrons_eV": 3.08, "least_unscreened_plasma_energy_over_polarisations_eV": 2.71, "polarisation_of_plasmon_and_onset": "along c", "lowest_plasmon_eV": 13.28, "interband_onset_eV": null, "reflectance_percent": {"450 nm": 46, "550 nm": 51, "633 nm": 51, "650 nm": 51}, "permittivity_at_633_nm": {"ε1": 7.5, "ε2": 22}, "interband_ε2": {"0.5 eV": 40, "0.75 eV": 34, "1 eV": 24, "1.25 eV": 16, "1.5 eV": 17, "2 eV": 22, "3 eV": 15, "5 eV": 13}, "colour_CIELAB": {"L*": 76, "a*": -1, "b*": 4, "C*": 4}, "sunlight_absorbed_by_an_opaque_piece_percent": 49, "daylight_through_a_10_nm_film_percent": 22, "width_of_hyperbolic_range_eV": 0.0, "absorption_of_a_small_sphere_in_water_um2_per_um3": {"400 to 700 nm": 13, "700 to 1350 nm": 5.4}, "mean_interband_ε2_from_800_to_2500_nm": 25}, "ground_state": {"method": "r²SCAN", "program": "dft", "energy_above_hull_meV_per_atom": 54, "magnetic_order": "antiferromagnetic"}, "notes_on_the_results": {"notes": ["The free electrons' plasma energy is 3.08 eV (2.7 across c and 3.7 along c). The plasmon is given for light polarised along c, where the crystal conducts best. That polarisation's ε₁ first rises through zero at 0.96 eV, but with an ε₂ of 13 that is too damped to count as a plasmon. The lowest zero that is sharp, or has little loss, is the plasmon at 13.28 eV.", "Up to 8 eV, the mean ε₂ of the transitions between bands has local peaks of 22 at 2.0 eV and 14 at 5.3 eV. For light polarised along c, the ε₂ of the transitions between bands is already over 1 at 0.3 eV, the lowest energy that is looked at, so no onset is given. A clear window, in which it stays under 1 just above the plasmon, is looked for only where the plasmon lies under 5 eV.", "The absorption of a small sphere of it in water has no strong, clear peak between 0.5 and 5 eV, but rises to 42 μm² per μm³ by 5 eV. The sphere's plasmon needs ε₁ near −3.5 and a small ε₂.", "From 4.30 eV to 5.00 eV, ε₁ is negative for one polarisation and positive for another, and that is the widest of several such stretches. But to count as hyperbolic it has to be larger in size than ε₂ in both, and no such range is 0.05 eV wide. Within that stretch it comes nearest at 4.76 eV, where ε is 1.9 + 12i across c and −1.4 + 9.2i along c."]}, "run_times": {"this_property": ["r²SCAN single point with independent-particle optics (8 atoms, 576 k-points, 117 bands, k·p interpolation between the k-points, spin-polarised): 2.9 min on 4 vCPUs (AMD EPYC)."]}}